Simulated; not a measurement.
{"formula": "AgTeO3", "space_group": "P2_1/c", "property": "orbital make-up of the electronic states", "method": {"name": "r²SCAN, with Löwdin's projections of the states", "program": "our DFT code", "known_error": "In our tests on 61 crystals, our DFT code and VASP agreed within 0.05 eV on a centre and 1 point on a share nine times in ten, but another choice of orbitals often changes a share by 10 to 60% of itself, and typically moves a centre by 0.1 eV, or by 0.3 for an early metal's d and 0.7 for a metal's p."}, "notes": ["Our DFT code projects the states on free atoms' orbitals, made orthogonal by Löwdin's method, and our own script averages over energy, so counts and shares are approximate.", "A shell's centre is the mean energy of the middle 80% of its filled states, over all its element's atoms, and its marks are the means around their 10% and 90% points. Its count includes its share of the bonds, so a formally empty shell has one too.", "What a shell has below the lowest energy that is counted, as in the 2s bands of N, O and F, is left out, so its count can be short.", "Energies are from the valence-band top, and states are counted down to −12 eV, or −17 for Te 5s. A shell may have gaps between its marks, so its centre is a mean and needn't be a level. Weight in a distant band can pull a mark far out, and the centre too.", "The shares of the highest filled and the lowest empty state are means over any states that are degenerate with them. Those within 0.3 eV can differ, since a flatter band nearby can outweigh that state.", "The rest of the states lies in shells that aren't named, such as most elements' outer s, or in no orbital, as between the atoms. Most metals' empty p shells aren't projected on, so their neighbours' counts and shares take in part of that weight.", "These states are calculated without spin–orbit coupling, which would split Te 5p.", "The remaining notes are on the crystal's structure and ground state.", "r²SCAN puts Cu's and Ag's filled d levels too high, so such a compound's gap is typically 0.8 to 1.5 eV too narrow, and can close."], "structure": {"cell": {"a": 6.517, "b": 6.958, "c": 13.313, "beta": 90.75}, "sites": [["Ag", "4e", 0.0155, 0.1737, 0.4282], ["Ag", "4e", 0.032, 0.5516, 0.3104], ["Te", "4e", 0.365, 0.1573, 0.6432], ["Te", "4e", 0.494, 0.636, 0.5898], ["O", "4e", 0.0806, 0.1458, 0.6408], ["O", "4e", 0.3092, 0.1529, 0.8037], ["O", "4e", 0.3084, 0.6728, 0.1311], ["O", "4e", 0.3336, 0.0543, 0.1614], ["O", "4e", 0.3387, 0.1846, 0.4854], ["O", "4e", 0.3399, 0.5813, 0.4647]], "relaxed_in": "r²SCAN", "starting_structure": "a calculated one from the Materials Project"}, "values": {"filled_shells": {"Ag 4d": {"electrons_per_atom": 9.9, "centre_eV": -1.68, "lower_mark_eV": -3.3, "upper_mark_eV": -0.5}, "Te 5s": {"electrons_per_atom": 1.1, "centre_eV": -9.51, "lower_mark_eV": -11.7, "upper_mark_eV": -1.8}, "Te 5p": {"electrons_per_atom": 1.6, "centre_eV": -5.58, "lower_mark_eV": -8.0, "upper_mark_eV": -1.8}, "O 2p": {"electrons_per_atom": 5.0, "centre_eV": -3.54, "lower_mark_eV": -7.2, "upper_mark_eV": -1.0}}, "shares_within_0.3_eV_of_the_valence_band_top_percent": {"Ag 4d": 52, "O 2p": 39, "Te 5p": 2, "Te 5s": 1, "the rest": 6}, "shares_within_0.3_eV_of_the_conduction_band_bottom_percent": {"O 2p": 32, "Te 5s": 20, "Te 5p": 9, "Ag 4d": 4, "the rest": 35}, "shares_of_the_highest_filled_state_percent": {"Ag 4d": 46, "O 2p": 44, "Te 5s": 2, "Te 5p": 1, "the rest": 6}, "shares_of_the_lowest_empty_state_percent": {"O 2p": 30, "Te 5s": 20, "Te 5p": 9, "Ag 4d": 5, "the rest": 36}}, "ground_state": {"method": "r²SCAN", "program": "our DFT code", "energy_above_hull_meV_per_atom": 0, "magnetic_order": "none"}, "run_times": {"this_property": ["Our DFT code, r²SCAN single point with density of states (40 atoms, 48 k-points, 360-point k-mesh for the density of states): 2.1 min on 16 vCPUs (AMD EPYC)."]}}